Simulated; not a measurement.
{"formula": "Th2Re2Si2C", "space_group": "C2/m", "property": "optical response and colour of a metal", "method": {"name": "r²SCAN", "program": "dft", "known_error": "In our tests on 21 metals, its reflectance near 633 nm missed the measured one by 4 percentage points in the median, but by 19 to 28 in copper, TiN and AuAl₂, and in an earlier test by 38 in VN."}, "notes": ["The spectrum is that of independent particles, without local fields or spin–orbit coupling. The free electrons' damping isn't calculated, but taken as 0.1 eV. The transitions between bands are smeared by 0.1 eV, and their lifetimes, which would smooth peaks and dips, are left out.", "A reflectance is a flat surface's at normal incidence, and the colour is that of its mirror reflection in daylight. They and ε are means over polarisations. The film is free-standing and has that mean ε, and the sunlight is AM1.5G. The sphere is far smaller than the wavelength, and a value for a range is a mean over photon energy.", "The lowest plasmon is taken as the first energy at which ε₁ rises through zero with an ε₂ under 2, or under 5 if that zero is sharp. The strongest peak of energy loss can lie far higher. Over 8 eV ε₁ often grazes zero, so the plasmon can be many eV wide, and another zero could have counted. Its energy hasn't been tested against measurement."], "values": {"unscreened_plasma_energy_of_free_electrons_eV": 1.73, "least_unscreened_plasma_energy_over_polarisations_eV": 1.51, "polarisation_of_plasmon_and_onset": "in the direction in which the crystal conducts best", "lowest_plasmon_eV": 17.09, "interband_onset_eV": null, "reflectance_percent": {"450 nm": 48, "550 nm": 49, "633 nm": 48, "650 nm": 47}, "permittivity_at_633_nm": {"ε1": 12, "ε2": 19}, "interband_ε2": {"0.5 eV": 22, "0.75 eV": 17, "1 eV": 27, "1.25 eV": 25, "1.5 eV": 24, "2 eV": 19, "3 eV": 18, "5 eV": 11}, "colour_CIELAB": {"L*": 75, "a*": -1, "b*": 0, "C*": 1}, "sunlight_absorbed_by_an_opaque_piece_percent": 50, "daylight_through_a_10_nm_film_percent": 22, "width_of_hyperbolic_range_eV": 0.0, "absorption_of_a_small_sphere_in_water_um2_per_um3": {"400 to 700 nm": 9.9, "700 to 1350 nm": 3.7}, "mean_interband_ε2_from_800_to_2500_nm": 23}, "structure": {"cell": {"a": 11.156, "b": 4.236, "c": 7.018, "beta": 128.49}, "sites": [["Th", "4i", 0.4381, 0, 0.1736], ["Re", "4i", 0.2065, 0, 0.3075], ["Si", "4i", 0.1608, 0, 0.6076], ["C", "2a", 0, 0, 0]], "relaxed_in": "r²SCAN", "starting_structure": "a calculated one from the Open Quantum Materials Database"}, "ground_state": {"method": "r²SCAN", "program": "dft", "energy_above_hull_meV_per_atom": 0, "magnetic_order": "none"}, "notes_on_the_results": {"notes": ["The free electrons' plasma energy is 1.73 eV (2.1 perpendicular to the ab plane, 1.5 along a and 1.5 along b). The plasmon is given for light polarised in the direction in which the crystal conducts best. That polarisation's ε₁ first rises through zero at 0.27 eV, but with an ε₂ of 62 that is too damped to count as a plasmon. The lowest zero that is sharp, or has little loss, is the plasmon at 17.09 eV.", "Up to 8 eV, the mean ε₂ of the transitions between bands has a local peak of 29 at 1.1 eV. For light polarised in the direction in which the crystal conducts best, the ε₂ of the transitions between bands is already over 1 at 0.3 eV, the lowest energy that is looked at, so no onset is given. A clear window, in which it stays under 1 just above the plasmon, is looked for only where the plasmon lies under 5 eV.", "At 633 nm, depending on the polarisation, the reflectance runs from 44 to 52%, a contrast of 8 points.", "The absorption of a small sphere of it in water has no strong, clear peak between 0.5 and 5 eV, but rises to 42 μm² per μm³ by 5 eV. The sphere's plasmon needs ε₁ near −3.5 and a small ε₂.", "From 4.78 eV to 6.26 eV, ε₁ is negative for one polarisation and positive for another, and that is the widest of several such stretches. But to count as hyperbolic it has to be larger in size than ε₂ in both, and no such range is 0.05 eV wide. Within that stretch it comes nearest at 5.16 eV, where ε is −1.5 + 10i at 9° from a and 2.7 + 9.5i along b."]}, "run_times": {"this_property": ["r²SCAN single point with independent-particle optics (7 atoms, 450 k-points, 73 empty bands): 40 min on 4 vCPUs (AMD EPYC)."]}}